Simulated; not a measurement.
{"step": "CH2N* → CH2* + N*", "face": "β-Mo₂N(001)", "about": "Part of a network of reactions for the thermal atomic layer deposition of Mo2N on itself. The slab was cut from the crystal at rev-vdW-DF2's lattice (a = 4.244, c = 7.987 Å), and is 10.3 Å thick, with its lowest 67% of atoms held and Mo and N outermost. In rev-vdW-DF2 it had the lowest surface energy of 12 endings with the film's own formula, of 8 low-index faces that aren't polar, each in its smallest cell. In rev-vdW-DF2's tests of this slab with Cl, CO and an adatom, a finer k-mesh than the energies' moved an energy of adsorption by up to 0.03 eV (1.3%), a wider cell (where the site was the same) by 0.01 eV (0.4%), and more held layers by 0.01 eV (0.6%), where the percentages are of those energies' mean size. In rev-vdW-DF2 3.5% of the bulk crystal's phonon modes are imaginary, down to 125i cm⁻¹, so it may distort, though this slab didn't. By that functional's static energies this ending would take up more N wherever the film is stable, so a lone fragment here binds to a face that would probably be partly covered. Vibrations are taken on a rigid slab, so by the reduced mass the stretch of a bond to one of its N, other than H's, can be a quarter or more too low. The film is taken to be this form of the crystal, though it may grow in another, or be amorphous.", "method": "Plane-wave PAW DFT in our DFT code. rev-vdW-DF2 made the structures and vibrations, from starts that learned potentials proposed, and r²SCAN+rVV10, optB88-vdW and RPBE are single points on those structures. optB88-vdW is close kin to rev-vdW-DF2, so their agreement shows little, and RPBE has no dispersion, so it binds large fragments too weakly. A star marks what is adsorbed. Each fragment is alone in its cell on a clean face, where a film that grows is crowded and rough. Energies are electronic, with no zero-point energy unless they say so. The slab is Mo72N36, with its lowest 72 atoms held, in a cell of 1.08 nm² by 25 Å, with a dipole correction. Its k-mesh is 2×2 shifted for structures and 3×3 shifted for energies, which are extrapolated from a Gaussian smearing of 0.2 eV. Each energy had a search for lower electronic states. rev-vdW-DF2's also tested for a magnet, and the other methods have spin only where it found one. Wavenumbers are with the slab held still, so by the reduced mass the stretch of a bond to one of its atoms is too low, by up to about half where that atom is much the lighter. Reactants and products are each at their lowest found, and apart, from runs that aren't among those timed here. Atoms count as bonded within 1.22 times the sum of their covalent radii plus 0.1 Å, and hollows of different stacking aren't told apart.", "search": "The learned potential PET-MAD began 18 scans and 40 guesses with the bonds half made, and refined the lowest, which it also tried at 24 other places. Another learned potential climbed from 32 copies of the lowest tops. DFT tried 2 of the lowest paths, and a lower one may exist. Moves between sites and conformers are taken to be faster than the step. One calculator jumped between all these structures, which is the likely cause of any warning on its trajectory's energy.", "known_errors": ["Against 15 barriers of small molecules on Ru, Rh, Ir and NiAl, derived from measurements (three are those of functionals that match molecular beams, one of them RPBE), the mean absolute error was 0.41 eV (46% of the mean size) in rev-vdW-DF2, 0.50 (55%) in r²SCAN+rVV10, 0.35 (39%) in optB88-vdW and 0.16 (18%) in RPBE. On average rev-vdW-DF2 put the 7 from the gas 0.56 eV (77%) too low, the 5 splittings on the surface 0.29 eV (31%) too low and the 3 recombinations 0.28 eV (22%) too high. In rev-vdW-DF2, 29 differences between them of over 0.2 eV (0.87 on average) were 58% off, and 86% had the right sign. So rev-vdW-DF2 missed our pass mark (0.2 eV and 25%, with differences under 50% off and 85% right in sign). RPBE met it. Trends between faces are barely tested. No measured case had a halogen, a precursor or a large ligand, or was on Mo or a silicide.", "A random 162 steps were searched again on PET-MAD alone, about three times as hard and from another seed. In rev-vdW-DF2 its top was over 0.1 eV lower (about 14% of a typical barrier) in 24, and that much higher in 11. Only 10 of the lower ones were converged saddles that lead to the products, and those were at most 0.5 eV lower.", "As a test of the program alone, VASP made r²SCAN+rVV10 single points on the same structures for 1099 steps of smaller fragments without spin. Its barriers differed from our DFT code's by a mean 0.004 eV (0.6% of their mean size), and by at most 0.03."], "outcome": "The top is a saddle that was converged on DFT's forces, with a negative curvature along its mode. DFT relaxations from its two sides gave the structures before and after it. Those could stop at 0.05 eV/Å, so either may be a shelf and no true minimum.", "top_above_the_reactants_eV": {"rev-vdW-DF2": 1.27, "r²SCAN+rVV10": 1.34, "optB88-vdW": 1.24, "RPBE": 1.26, "range": "0.10 eV, 8% of their mean size (0.10 eV without RPBE)"}, "reaction_energy_eV": {"rev-vdW-DF2": -0.35, "r²SCAN+rVV10": -0.34, "optB88-vdW": -0.28, "RPBE": -0.21, "range": "0.14 eV, 47% of their mean size (0.07 eV without RPBE)", "signs": "agree"}, "rates": {"about": "By transition-state theory, at kT/h over the highest in free energy of the top and the two sides, with no tunnelling, diffusion or count of equivalent paths. Where two fragments meet, a constant is per site, and is to be multiplied by both coverages. The adsorbate's atoms vibrate harmonically on a rigid slab, with imaginary modes and those under 50 cm⁻¹ raised to that, which understates the entropy of what is loosely bound.", "°C": [200, 300, 400], "forward": {"rev-vdW-DF2_zero_point_change_to_the_top_eV": -0.1, "rev-vdW-DF2_prefactor_over_the_top_at_300_°C_per_s": "1.3e+13", "log10_rate_constant_per_s": {"rev-vdW-DF2": [0.5, 2.8, 4.4], "r²SCAN+rVV10": [-0.1, 2.3, 3.9], "optB88-vdW": [0.9, 3.1, 4.7], "RPBE": [0.7, 2.9, 4.5], "range": [1.0, 0.8, 0.8], "range_without_RPBE": [1.0, 0.8, 0.8]}}, "backward": {"rev-vdW-DF2_zero_point_change_to_the_top_eV": 0.07, "rev-vdW-DF2_prefactor_over_the_top_at_300_°C_per_s": "6.9e+12", "log10_rate_constant_per_s": {"rev-vdW-DF2": [-5.1, -2.0, 0.2], "r²SCAN+rVV10": [-5.7, -2.5, -0.2], "optB88-vdW": [-4.1, -1.2, 0.9], "RPBE": [-3.5, -0.7, 1.4], "range": [2.2, 1.8, 1.6], "range_without_RPBE": [1.6, 1.3, 1.1]}}}, "in_rev-vdW-DF2": {"apart": {"CH2N*": "C to 1 Mo; N to 4 Mo", "CH2*": "C to 4 Mo; H to 1 Mo", "N*": "N to 4 Mo"}, "along_the_path": {"before": {"eV_against_the_top_on_the_structures_mesh": -1.27, "parting_C1–N4_Å": 1.41, "bonded": "C to 1 Mo; N to 4 Mo"}, "top": {"eV_against_the_top_on_the_structures_mesh": 0.0, "parting_C1–N4_Å": 2.17, "bonded": "C to 1 Mo; N to 4 Mo"}, "after": {"eV_against_the_top_on_the_structures_mesh": -1.42, "parting_C1–N4_Å": 3.77, "bonded": "C to 3 Mo; N to 4 Mo"}}, "at_the_top": {"bonds_to_the_slab_Å": {"C1–Mo(s)": [2.04], "N4–Mo(s)": [2.11, 2.12, 2.2, 2.25]}, "own_bonds_Å": {"C1–H2": 1.1, "C1–H3": 1.1}, "bader_charge_e": -1.41, "bader_charges_e": {"C1": -0.31, "H2": 0.03, "H3": 0.03, "N4": -1.16}, "work_function_eV": {"clean": 4.15, "with_it": 4.12}, "d_band_centre_of_the_bonded_atoms_when_clean_eV": -0.3, "largest_move_of_a_slab_atom_Å": 0.21, "wavenumbers_cm-1": "395i 200 241 391 395 513 557 678 829 1326 2981 3076", "structure_Å": "C1 0.00 0.00 1.83; H2 -0.74 0.55 2.43; H3 0.56 -0.74 2.42; N4 -1.30 -1.28 0.65; Mo(s) 0.15 0.15 -0.19; Mo(s) -2.77 -2.73 -0.26; Mo(s) -2.68 0.05 -0.25; Mo(s) 0.01 -2.67 -0.25"}}, "run_times": ["a search for a fragment's poses with the learned potential PET-MAD (112 atoms): 150 s on 16 vCPUs (AMD EPYC).", "a search for a step's saddles with the learned potential PET-MAD (112 atoms): 636 s on 16 vCPUs (Intel Xeon).", "rev-vdW-DF2 search for a saddle and its ends in our DFT code, with the learned potential PET-MAD choosing the steps (112 atoms): 2,245 s on 16 vCPUs (Intel Xeon).", "rev-vdW-DF2 relaxation of a slab in our DFT code (108 atoms): 56 s on 16 vCPUs (AMD EPYC).", "rev-vdW-DF2 single point on a slab in our DFT code, with a search for lower electronic states, 3 runs (108 to 112 atoms): 35 to 473 s each on 16 vCPUs (AMD EPYC, Intel Xeon).", "r²SCAN+rVV10 single point on a slab in our DFT code, with a search for lower electronic states, 2 runs (108 to 112 atoms): 332 to 419 s each on 16 vCPUs (Intel Xeon).", "optB88-vdW single point on a slab in our DFT code, with a search for lower electronic states, 2 runs (108 to 112 atoms): 101 to 247 s each on 16 vCPUs (AMD EPYC, Intel Xeon).", "RPBE single point on a slab in our DFT code, with a search for lower electronic states, 2 runs (108 to 112 atoms): 68 to 180 s each on 16 vCPUs (AMD EPYC, Intel Xeon).", "searches for saddles and their ends with a learned potential, and not DFT (112 atoms): 19 s on one shared H100.", "rev-vdW-DF2 force constants of an adsorbate by finite differences in our DFT code (112 atoms): 538 s on 16 vCPUs (AMD EPYC)."]}